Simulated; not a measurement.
{"formula": "LiFe3Cl8", "space_group": "C2/m", "property": "electric field gradients and quadrupole couplings", "method": {"name": "r²SCAN+U+rVV10 (U = 2.5 eV on Fe)", "program": "dft", "known_error": "In our tests on 74 crystals, none a known magnet or with a U, 83 quadrupole couplings lay typically 10% from the measured ones, but small ones can be far off, and in four salts with nearly degenerate d orbitals Fe's Mössbauer splittings were mostly 1.6 to 3 times too large."}, "notes": ["The gradients are for atoms at rest. Vzz is the tensor's principal value of largest size. A coupling is the size of eQVzz/h, for the isotope's tabulated quadrupole moment Q (Stone, IAEA, INDC(NDS)-0833, 2021). A site's number counts its element's sites in the structure's order.", "The gradients are those of the magnetic state, whose order, uneven filling of the orbitals or slight distortion can give a site a gradient or an asymmetry that the structure's symmetry forbids. Where it makes a site's atoms differ, the largest is given. An NQR line leaves out the hyperfine field of that order, which would split it.", "The remaining notes are on the crystal's structure and ground state.", "In our tests on five chlorides and bromides, the gap in r²SCAN with a U was up to 1.5 eV too narrow.", "r²SCAN+U+rVV10 can choose the wrong magnetic order, or give one to a crystal that really has none."], "caution": "Some of these results are doubtful; see the notes after them.", "values": {"sites": {"Li": {"Vzz_1e21_V_per_m2": -0.013, "asymmetry": 0.36, "isotope": "7Li", "quadrupole_coupling_size_MHz": 0.012, "highest_NQR_line_MHz": 0.006}, "Fe1": {"Vzz_1e21_V_per_m2": 3.22, "asymmetry": 0.03}, "Fe2": {"Vzz_1e21_V_per_m2": 16.8, "asymmetry": 0.24}, "Cl1": {"Vzz_1e21_V_per_m2": -6.44, "asymmetry": 0.5, "Vzz_axis": "towards a neighbouring Li", "isotope": "35Cl", "quadrupole_coupling_size_MHz": 12.7, "highest_NQR_line_MHz": 6.62}, "Cl2": {"Vzz_1e21_V_per_m2": 5.03, "asymmetry": 0.31, "Vzz_axis": "towards a neighbouring Fe", "isotope": "35Cl", "quadrupole_coupling_size_MHz": 9.93, "highest_NQR_line_MHz": 5.04}, "Cl3": {"Vzz_1e21_V_per_m2": 7.9, "asymmetry": 0.9, "Vzz_axis": "towards a neighbouring Fe", "isotope": "35Cl", "quadrupole_coupling_size_MHz": 15.6, "highest_NQR_line_MHz": 8.8}}}, "structure": {"cell": {"a": 12.4, "b": 7.126, "c": 7.084, "beta": 125.23}, "sites": [["Li", "2a", 0, 0, 0], ["Fe", "2b", 0, 0.5, 0], ["Fe", "4e", 0.25, 0.25, 0], ["Cl", "4i", 0.2472, 0, 0.2287], ["Cl", "4i", 0.2594, 0, 0.756], ["Cl", "8j", 0.0038, 0.2618, 0.7658]], "relaxed_in": "r²SCAN+U+rVV10 (U = 2.5 eV on Fe)", "starting_structure": "a guess, made by putting other elements into another crystal's structure, and relaxing or resizing it with learned potentials"}, "ground_state": {"method": "r²SCAN+U+rVV10", "program": "dft", "energy_above_hull_meV_per_atom": 0, "magnetic_order": "antiferromagnetic"}, "notes_on_the_results": {"notes": ["By Löwdin's projections, Cl1's p orbital along the axis of Vzz holds 1.93 electrons, and the two across it 1.84 each on average; Cl2's p orbital along the axis of Vzz holds 1.80 electrons, and the two across it 1.87 each on average; Cl3's p orbital along the axis of Vzz holds 1.78 electrons, and the two across it 1.90 each on average. These counts move charge from anions to cations, so they compare only between sites with like neighbours, and to about 0.03 electron. In our tests an imbalance of under 0.2 electron followed the gradient poorly.", "Where the asymmetry is near 1, Vzz's sign and axis say little.", "The remaining notes are on the crystal's structure and ground state.", "The electrons with a U may settle in several states, and this is the lowest that a search found in this cell."]}, "run_times": {"this_property": ["r²SCAN+U+rVV10 single point with electric field gradients (24 atoms, 81 k-points, spin-polarised): 62 s on 16 vCPUs (Intel Xeon).", "r²SCAN+U+rVV10 single point (24 atoms, 81 k-points, spin-polarised): 84 s on 16 vCPUs (Intel Xeon).", "Together these used 39 vCPU-minutes."]}}